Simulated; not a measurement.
{"series": "The ions of Ti(CF3)₄₋ₙ(OMe)ₙ, in the gas", "what_changes": "the number of CF3 ligands that OMe replaces, n", "about": "These values are gathered from the members' own records, and the series may have further members that aren't given here. A pair of members is compared in the methods that have both. The methods disagree on it if two put it in opposite orders, each by more than any stated margin, and it's otherwise too close to tell if one is within that margin. Signs are counted likewise. A percentage is null where the mean size is within the margin. Agreement between methods doesn't show that they're right.", "quantities": [{"quantity": "the vertical ionisation energy, in eV", "methods_and_checks": ["Single points in PySCF, in a triple-zeta basis with diffuse functions (quadruple zeta for CCSD(T)), on ωB97X-D3(BJ) structures, with a shared spin–orbit shift and, unless the value is vertical, zero-point energy. A member may never have been made. The check that follows covers only the members that are marked as within it. On 24 measured vertical ionisation energies of transition metals' compounds (d⁰ and d¹⁰ halides and oxides, metallocenes and two carbonyls), ωB97M-V is off by a mean of 0.22 eV (2.3%), which passes the limit of 5% that was set beforehand, as do its trends."], "members": [{"member": "Ti(CF3)4", "note": "ωB97M-V probably spreads the hole over the fluorines too widely. For 112 smaller fluorides where r²SCAN is similarly low, its vertical ionisation energy was a median 0.31 eV (2%) below CCSD(T)'s, and mostly 0.1 to 0.5 eV. In the reference determinant of B2GP-PLYP-D3(BJ), Ti(CF3)4⁺ at the neutral's structure is a mixture of spins (⟨S²⟩ is 1.20, against 0.75 for a pure doublet), which makes B2GP-PLYP-D3(BJ) less sure.", "ωB97M-V": 11.62, "PBE0-D3(BJ)": 11.23, "r²SCAN-D4": 10.68, "B2GP-PLYP-D3(BJ)": 11.9}, {"member": "Ti(CF3)(OMe)3", "ωB97M-V": 10.11, "PBE0-D3(BJ)": 9.8, "r²SCAN-D4": 9.31, "B2GP-PLYP-D3(BJ)": 9.9}, {"member": "Ti(OMe)4", "ωB97M-V": 9.78, "PBE0-D3(BJ)": 9.29, "r²SCAN-D4": 8.82, "B2GP-PLYP-D3(BJ)": 9.72, "CCSD(T)": 9.82}], "agreement": {"margin": 0.05, "all methods": {"on_each_member's_sign": {"agree": 3, "disagree": 0}, "on_each_pair's_order": {"agree": 3, "disagree": 0}}, "PBE0-D3(BJ) against ωB97M-V": {"on_each_member's_sign": {"agree": 3, "disagree": 0}, "on_each_pair's_order": {"agree": 3, "disagree": 0}, "mean_difference": -0.397, "mean_absolute_difference_as_percent_of_the_mean_size": 3.8, "mean_absolute_difference_in_changes_between_members_as_percent_of_their_mean_size": 9.8}, "r²SCAN-D4 against ωB97M-V": {"on_each_member's_sign": {"agree": 3, "disagree": 0}, "on_each_pair's_order": {"agree": 3, "disagree": 0}, "mean_difference": -0.9, "mean_absolute_difference_as_percent_of_the_mean_size": 8.6, "mean_absolute_difference_in_changes_between_members_as_percent_of_their_mean_size": 8.7}, "B2GP-PLYP-D3(BJ) against ωB97M-V": {"on_each_member's_sign": {"agree": 3, "disagree": 0}, "on_each_pair's_order": {"agree": 3, "disagree": 0}, "mean_difference": 0.00333, "mean_absolute_difference_as_percent_of_the_mean_size": 1.7, "mean_absolute_difference_in_changes_between_members_as_percent_of_their_mean_size": 26.6}}}, {"quantity": "the adiabatic ionisation energy, in eV", "methods_and_checks": ["Single points in PySCF, in a triple-zeta basis with diffuse functions (quadruple zeta for CCSD(T)), on ωB97X-D3(BJ) structures, with a shared spin–orbit shift and, unless the value is vertical, zero-point energy. A member may never have been made. Each ion has the lowest form that any start reached. Other isomers weren't searched for, and may lie lower. The check that follows covers only the members that are marked as within it. On 23 measured adiabatic ionisation energies of transition metals' compounds (small oxides, carbonyls, Cp compounds and three monofluorides), ωB97M-V is off by a mean of 0.22 eV (2.9%), which passes the limit of 5% that was set beforehand, as do its trends."], "members": [{"member": "Ti(CF3)4", "note": "Ti(CF3)4⁺ has 2 stretched or broken Ti–C bonds (3.48, 3.92 Å), 2 stretched or broken C–F bonds (2.89, 3.24 Å), 2 new Ti–F contacts at a bonding distance (1.75 Å) and 1 new C–C contact at a bonding distance (1.56 Å). Without the long bonds, its pieces are C2F6Ti (Hirshfeld charge +0.72) and C2F6 (Hirshfeld charge +0.27). DFT tends to favour such a sharing of the charge falsely. So this value isn't comparable with an intact ion's.", "ωB97M-V": 4.04, "PBE0-D3(BJ)": 4.37, "r²SCAN-D4": 4.22, "B2GP-PLYP-D3(BJ)": 4.2}, {"member": "Ti(CF3)(OMe)3", "ωB97M-V": 8.89, "PBE0-D3(BJ)": 8.64, "r²SCAN-D4": 8.54, "B2GP-PLYP-D3(BJ)": 8.69}, {"member": "Ti(OMe)4", "ωB97M-V": 8.85, "PBE0-D3(BJ)": 8.69, "r²SCAN-D4": 8.56, "B2GP-PLYP-D3(BJ)": 8.82, "CCSD(T)": 8.92}], "agreement": {"margin": 0.05, "all methods": {"on_each_member's_sign": {"agree": 3, "disagree": 0}, "on_each_pair's_order": {"agree": 2, "disagree": 0, "too_close_to_tell": 1}}, "PBE0-D3(BJ) against ωB97M-V": {"on_each_member's_sign": {"agree": 3, "disagree": 0}, "on_each_pair's_order": {"agree": 2, "disagree": 0, "too_close_to_tell": 1}, "mean_difference": -0.0267, "mean_absolute_difference_as_percent_of_the_mean_size": 3.4, "mean_absolute_difference_in_changes_between_members_as_percent_of_their_mean_size": 12.0}, "r²SCAN-D4 against ωB97M-V": {"on_each_member's_sign": {"agree": 3, "disagree": 0}, "on_each_pair's_order": {"agree": 2, "disagree": 0, "too_close_to_tell": 1}, "mean_difference": -0.153, "mean_absolute_difference_as_percent_of_the_mean_size": 3.8, "mean_absolute_difference_in_changes_between_members_as_percent_of_their_mean_size": 10.9}, "B2GP-PLYP-D3(BJ) against ωB97M-V": {"on_each_member's_sign": {"agree": 3, "disagree": 0}, "on_each_pair's_order": {"agree": 2, "disagree": 0, "too_close_to_tell": 1}, "mean_difference": -0.0233, "mean_absolute_difference_as_percent_of_the_mean_size": 1.8, "mean_absolute_difference_in_changes_between_members_as_percent_of_their_mean_size": 7.4}}}, {"quantity": "the adiabatic electron affinity, in eV", "methods_and_checks": ["Single points in PySCF, in a triple-zeta basis with diffuse functions (quadruple zeta for CCSD(T)), on ωB97X-D3(BJ) structures, with a shared spin–orbit shift and, unless the value is vertical, zero-point energy. A member may never have been made. Each ion has the lowest form that any start reached. Other isomers weren't searched for, and may lie lower. The check that follows covers only the members that are marked as within it. On 36 measured adiabatic electron affinities of transition metals' compounds (mostly oxides and carbonyls, with only two halides), ωB97M-V is off by a mean of 0.20 eV (9.8%), which passes the limit of 12% that was set beforehand, as do its trends."], "members": [{"member": "Ti(CF3)4", "ωB97M-V": 4.13, "PBE0-D3(BJ)": 3.83, "r²SCAN-D4": 3.5, "B2GP-PLYP-D3(BJ)": 3.95}, {"member": "Ti(CF3)(OMe)3", "ωB97M-V": 1.21, "PBE0-D3(BJ)": 1.0, "r²SCAN-D4": 0.72, "B2GP-PLYP-D3(BJ)": 0.85}, {"member": "Ti(OMe)4", "ωB97M-V": 0.5, "PBE0-D3(BJ)": 0.32, "r²SCAN-D4": 0.04, "B2GP-PLYP-D3(BJ)": 0.16, "CCSD(T)": 0.23}], "agreement": {"margin": 0.05, "all methods": {"on_each_member's_sign": {"agree": 2, "disagree": 0, "too_close_to_tell": 1}, "on_each_pair's_order": {"agree": 3, "disagree": 0}}, "PBE0-D3(BJ) against ωB97M-V": {"on_each_member's_sign": {"agree": 3, "disagree": 0}, "on_each_pair's_order": {"agree": 3, "disagree": 0}, "mean_difference": -0.23, "mean_absolute_difference_as_percent_of_the_mean_size": 11.8, "mean_absolute_difference_in_changes_between_members_as_percent_of_their_mean_size": 3.3}, "r²SCAN-D4 against ωB97M-V": {"on_each_member's_sign": {"agree": 2, "disagree": 0, "too_close_to_tell": 1}, "on_each_pair's_order": {"agree": 3, "disagree": 0}, "mean_difference": -0.527, "mean_absolute_difference_as_percent_of_the_mean_size": 27.1, "mean_absolute_difference_in_changes_between_members_as_percent_of_their_mean_size": 4.7}, "B2GP-PLYP-D3(BJ) against ωB97M-V": {"on_each_member's_sign": {"agree": 3, "disagree": 0}, "on_each_pair's_order": {"agree": 3, "disagree": 0}, "mean_difference": -0.293, "mean_absolute_difference_as_percent_of_the_mean_size": 15.1, "mean_absolute_difference_in_changes_between_members_as_percent_of_their_mean_size": 5.0}}}, {"quantity": "the peak of the total cross section for ionisation by electrons, in Å²", "methods_and_checks": ["The binary-encounter-Bethe (BEB) model, on PySCF's Hartree–Fock orbitals with its threshold moved to DFT's ionisation energy, or on G₀W₀'s levels from ωB97X-D3(BJ). Both have core potentials beyond Ne. On 1 measured peak cross section of a transition metal's compound, BEB on Hartree–Fock's levels is off by 0.30 Å² (2.0%), but that is too few to judge."], "members": [{"member": "Ti(CF3)4", "BEB on Hartree–Fock's levels": 18.6, "BEB on G₀W₀'s levels": 23.0}, {"member": "Ti(CF3)(OMe)3", "BEB on Hartree–Fock's levels": 19.3, "BEB on G₀W₀'s levels": 23.1}, {"member": "Ti(OMe)4", "BEB on Hartree–Fock's levels": 20.3, "BEB on G₀W₀'s levels": 23.5}], "agreement": {"BEB on G₀W₀'s levels against BEB on Hartree–Fock's levels": {"on_each_member's_sign": {"agree": 3, "disagree": 0}, "on_each_pair's_order": {"agree": 3, "disagree": 0}, "mean_difference": 3.8, "mean_absolute_difference_as_percent_of_the_mean_size": 19.6, "mean_absolute_difference_in_changes_between_members_as_percent_of_their_mean_size": 70.6}}}, {"quantity": "the mean static electronic polarisability, in Å³", "methods_and_checks": ["ωB97M-V without its VV10 term, in PySCF, with all electrons in x2c-TZVPPall and diffuse functions. The polarisability is the electronic part alone, from the dipole in small static fields. The check that follows covers only the members that are marked as within it. On 16 measured polarisabilities (of hydrides, halides, three metallocenes and OsO4), ωB97M-V is off by a mean of 0.31 Å³ (3.6%), which passes the limit of 6% that was set beforehand, as do its trends."], "members": [{"member": "Ti(CF3)4", "ωB97M-V": 16.0}, {"member": "Ti(CF3)(OMe)3", "ωB97M-V": 16.2}, {"member": "Ti(OMe)4", "ωB97M-V": 16.4}]}]}